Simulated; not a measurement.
{"formula": "Hf6Zr2Fe", "space_group": "P-62m", "property": "relaxed structure and formation energy", "method": {"name": "r²SCAN", "program": "dft", "known_error": "On magnetic metals in our tests, it missed measured formation enthalpies by 0.08 eV per atom and volumes by 2% on average. Its competing phases and elements may have used any of our builds. Put on one zero, their energies agreed within 0.13 meV per atom in nine of ten, but about one magnetic run in fifty ended in another state."}, "notes": ["A learned potential took the relaxation's first steps, and DFT finished it. No distortion of lower symmetry was looked for, except any that an order of spins or orbitals brings, so the crystal may be unstable against one.", "The values with spin–orbit coupling rest on a further run, with no atom moved and the spins started along c. All the others leave it out.", "The hull is built from a list of measured and predicted phases of these elements, in the same method. Most of those were relaxed by a learned potential and then loosely by DFT, which in a few left the potential's cell as it was.", "In our tests the cohesive energies of 22 transition metals missed by 0.4 eV per atom on average, and a compound carries its elements' errors in proportion.", "The states at the Fermi level are averaged over about 0.1 eV.", "A label such as Hf1 counts that element's sites, in the structure's order.", "The formation energy is relative to hcp Hf, ω-Zr (lower in r²SCAN than its usual form) and ferromagnetic bcc Fe.", "Our list of phases has no other structure of this formula, so none was compared.", "r²SCAN puts the magnetic metals Cr, Fe and Co too low in energy beside many of their compounds, so one that has been made can seem unstable, most of all where that element is among its competing phases. In our tests, the formation energies of CoSb, Co₂P, Zr₂Co, HfCo₂, FeGe, FeSi and Cr₃Si lay about 0.1 to 0.2 eV per atom above measured ones, but those of Pt's alloys with Cr or Fe (CrPt₃, FePt, FePt₃ and Fe₃Pt) lay about as far below.", "r²SCAN can give a metal moments that are too large, or that the real one lacks, and can choose the wrong order."], "values": {"formation_energy_eV_per_atom": 0.049, "energy_above_hull_meV_per_atom": 102, "cohesive_energy_eV_per_atom": 5.98, "band_gap_eV": 0.0, "states_at_fermi_level_per_eV_per_atom": 1.14, "unenhanced_sommerfeld_coefficient_mJ_per_K2_per_mol_of_atoms": 2.7, "density_g_per_cm3": 11.35, "volume_Å3_per_atom": 21.28, "magnetic_order": "antiferromagnetic", "kind_of_order_is_decided_in_this_method": true, "net_moment_μB_per_formula_unit": 0.0, "formation_energy_with_spin_orbit_eV_per_atom": 0.045, "band_gap_with_spin_orbit_eV": 0.0, "states_at_fermi_level_with_spin_orbit_per_eV_per_atom": 1.17, "dimensions_of_bonding": 3, "is_polar": false, "nearest_neighbours_Å": {"Hf–Fe": 2.59, "Hf–Zr": 3.05}, "neighbours": {"Hf1": "2 Fe at 2.59 Å (78° apart), 2 Zr at 3.17 Å and 10 Hf at 3.20 to 3.50 Å", "Hf2": "4 Zr at 3.05 Å, 1 Fe at 3.13 Å and 8 Hf (4 at 3.20, 2 at 3.25 and 2 at 3.49 Å)", "Zr": "9 Hf (6 at 3.05 and 3 at 3.17 Å) and 2 Zr at 3.25 Å", "Fe": "9 Hf (6 at 2.59 and 3 at 3.13 Å)"}, "shortest_distances_of_other_pairs_Å": {"Fe–Fe": 3.25}, "lowest_mixture_of_other_formulas": [{"formula": "Hf", "share_of_atoms": 0.5}, {"formula": "HfZr2", "space_group": "P6/mmm", "share_of_atoms": 0.333, "formation_energy_eV_per_atom": -0.03, "structure_is_from": "OQMD"}, {"formula": "HfFe2", "space_group": "Fd-3m", "share_of_atoms": 0.167, "formation_energy_eV_per_atom": -0.256, "structure_is_from": "the Materials Project"}], "energy_above_that_mixture_meV_per_atom": 102}, "structure": {"cell": {"a": 8.245, "c": 3.254}, "sites": [["Hf", "3f", 0.2452, 0, 0], ["Hf", "3g", 0.62, 0, 0.5], ["Zr", "2c", "1/3", "2/3", 0], ["Fe", "1b", 0, 0, 0.5]], "relaxed_in": "r²SCAN", "before_relaxation": {"source": "a calculated one from the Alexandria database", "space_group": "P-62m", "cell": {"a": 8.255, "c": 3.255}, "sites": [["Hf", "3f", 0.2442, 0, 0], ["Hf", "3g", 0.6196, 0, 0.5], ["Zr", "2c", "1/3", "2/3", 0], ["Fe", "1b", 0, 0, 0.5]]}}, "run_times": {"relaxation_and_ground_state": ["The learned potential PET-OMat, first guess at the structure, which DFT may not use (9 atoms): 10 s on 4 vCPUs (AMD EPYC).", "r²SCAN single point, 9 runs (9 atoms): from 18 s (300 k-points, light settings) to 99 s (540 k-points, spin-polarised) on 4 vCPUs (Intel Xeon), summing to 9.1 min.", "r²SCAN single point, 9 runs (spin-polarised): from 27 s (18 atoms, 150 k-points, light settings) to 2.5 min (36 atoms, 144 k-points, light settings) on 16 vCPUs, summing to 11 min.", "r²SCAN relaxation, 4 runs (spin-polarised): from 21 s (9 atoms, 275 k-points, 6 steps) to 70 s (18 atoms, 270 k-points, 4 steps) on 16 vCPUs (AMD EPYC), summing to 2.8 min.", "r²SCAN single point (18 atoms, 216 k-points, spin-polarised, light settings): 5.9 min on 16 vCPUs (AMD EPYC).", "r²SCAN single point with band energies (18 atoms, 240 k-points, bands at 142 k-points, spin-polarised): 3.7 min on 16 vCPUs (Intel Xeon).", "r²SCAN single point with density of states (18 atoms, 54 k-points, 432-point k-mesh for the density of states, spin-polarised): 79 s on 16 vCPUs (AMD EPYC).", "r²SCAN+SOC single point with density of states (18 atoms, 54 k-points, 432-point k-mesh for the density of states): 3.1 min on 16 vCPUs (AMD EPYC).", "Together these used 8.1 vCPU-hours."]}}